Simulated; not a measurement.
{"formula": "SrRh6SiP3", "space_group": "P-6m2", "property": "relaxed structure and formation energy", "method": {"name": "r²SCAN", "program": "dft", "known_error": "On compounds other than oxides and halides in our tests, it missed measured formation enthalpies by 0.06 eV per atom and volumes by 1.6% on average. Its competing phases and elements may have used any of our builds. Put on one zero, their energies agreed within 0.13 meV per atom in nine of ten, but about one magnetic run in fifty ended in another state."}, "notes": ["A learned potential took the relaxation's first steps, and DFT finished it. No distortion of lower symmetry was looked for, except any that an order of spins or orbitals brings, so the crystal may be unstable against one.", "The hull is built from a list of measured and predicted phases of these elements, in the same method. Most of those were relaxed by a learned potential and then loosely by DFT, which in a few left the potential's cell as it was.", "In our tests the cohesive energies of 22 transition metals missed by 0.4 eV per atom on average, and a compound carries its elements' errors in proportion.", "The states at the Fermi level are averaged over about 0.1 eV.", "A label such as Rh1 counts that element's sites, in the structure's order.", "Our list of phases has no other structure of this formula, so none was compared."], "values": {"formation_energy_eV_per_atom": -0.912, "energy_above_hull_meV_per_atom": 38, "cohesive_energy_eV_per_atom": 5.39, "band_gap_eV": 0.0, "states_at_fermi_level_per_eV_per_atom": 0.44, "unenhanced_sommerfeld_coefficient_mJ_per_K2_per_mol_of_atoms": 1.04, "density_g_per_cm3": 8.62, "volume_Å3_per_atom": 14.46, "magnetic_order": "none", "dimensions_of_bonding": 3, "is_polar": false, "nearest_neighbours_Å": {"Rh–P": 2.39, "Rh–Si": 2.46, "Sr–P": 2.99}, "neighbours": {"Sr": "6 P at 2.99 Å and 6 Rh at 3.07 Å [SrP₆ trigonal prism]", "Rh1": "1 Si at 2.46 Å, 4 P at 2.49 Å and 6 Rh (2 at 2.77 and 4 at 2.85 Å)", "Rh2": "2 P at 2.39 Å, 2 Si at 2.46 Å, 6 Rh (2 at 2.80 and 4 at 2.85 Å) and 2 Sr at 3.07 Å", "Si": "9 Rh at 2.46 Å [tricapped trigonal prism]", "P": "6 Rh (2 at 2.39 and 4 at 2.49 Å) and 2 Sr at 2.99 Å"}, "shortest_distances_of_other_pairs_Å": {"Sr–Sr": 3.72, "Si–Si": 3.72}, "lowest_mixture_of_other_formulas": [{"formula": "Rh2P", "space_group": "Fm-3m", "share_of_atoms": 0.409, "formation_energy_eV_per_atom": -0.844, "structure_is_from": "the Materials Project"}, {"formula": "SrRh2P2", "space_group": "P3_221", "share_of_atoms": 0.341, "formation_energy_eV_per_atom": -1.105, "structure_is_by_analogy": true}, {"formula": "SrRh3Si2", "space_group": "Imma", "share_of_atoms": 0.136, "formation_energy_eV_per_atom": -0.954, "structure_is_from": "our own calculations"}, {"formula": "Rh3Si2", "space_group": "P-3m1", "share_of_atoms": 0.114, "formation_energy_eV_per_atom": -0.858, "structure_is_from": "the Materials Project"}], "energy_above_that_mixture_meV_per_atom": 38}, "structure": {"cell": {"a": 7.029, "c": 3.718}, "sites": [["Sr", "1a", 0, 0, 0], ["Rh", "3j", 0.5355, 0.4645, 0], ["Rh", "3k", 0.2004, 0.7996, 0.5], ["Si", "1c", "1/3", "2/3", 0], ["P", "3k", 0.8074, 0.1926, 0.5]], "relaxed_in": "r²SCAN", "before_relaxation": {"source": "a calculated one from the Open Quantum Materials Database", "space_group": "P-6m2", "cell": {"a": 7.079, "c": 3.752}, "sites": [["Sr", "1a", 0, 0, 0], ["Rh", "3j", 0.5357, 0.4643, 0], ["Rh", "3k", 0.2, 0.8, 0.5], ["Si", "1c", "1/3", "2/3", 0], ["P", "3k", 0.8069, 0.1931, 0.5]]}}, "notes_on_the_results": {"notes": ["Through its 6 P, Sr shares faces with 2 Sr, edges with 12 Rh, and corners with 12 Rh. Through its 4 P, Rh1 shares edges with 2 Sr and 4 Rh, and corners with 4 Sr and 12 Rh (Rh–P–Rh 71 to 137°). Through its 2 P, Rh2 shares edges with 2 Sr, and corners with 10 Rh (Rh–P–Rh 71 to 132°). That count leaves out Si.", "The formation energy is relative to fcc Sr (ferromagnetic in r²SCAN, unlike the real metal; the moments lower that metal by about 8 meV per Sr atom), fcc Rh, diamond Si and black P (measured enthalpies usually start from red P or else from white P, which lies higher).", "No lower state came from starting with parallel spins."]}, "run_times": {"relaxation_and_ground_state": ["The learned potential PET-MAD, first guess at the structure, which DFT may not use (11 atoms): 14 s on 4 vCPUs (AMD EPYC).", "r²SCAN single point, 5 runs (11 atoms): from 12 s (250 k-points, light settings) to 26 s (637 k-points) on 4 vCPUs (AMD EPYC), summing to 94 s.", "r²SCAN relaxation (11 atoms, 270 k-points, 5 steps): 28 s on 4 vCPUs (AMD EPYC).", "r²SCAN single point with band energies (11 atoms, 396 k-points, bands at 148 k-points): 15 s on 16 vCPUs (AMD EPYC).", "Together these used 13 vCPU-minutes."]}}